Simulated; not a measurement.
{"formula": "CsF", "space_group": "Fm-3m", "property": "the electronic and static permittivities, Born charges and optical vibrations at Γ", "method": {"name": "the dielectric response, starting from the crystal as relaxed in HSEsol", "program": "our DFT code", "run_in": "HSEsol", "as_run": ["Our DFT code calculated the response to a field and the vibrations at Γ by perturbation theory in HSEsol, for the relaxed crystal."], "by_quantity": ["birefringence: HSEsol, of the electrons alone, at long wavelengths; in size", "refractive index: HSEsol, of the electrons alone, at long wavelengths"], "in_general": "Perturbation theory gives the electronic permittivity and, except in most magnets, the Born charges. Where it can't take the ground state's functional, another stands in. Harmonic vibrations give the ions' part. Against measurements, r²SCAN's electronic permittivity was typically 5% off (HSE06's 2%), at worst 31% high or 66% low, and the top frequency 3%. Across 120 crystals, r²SCAN's static permittivity was typically 4% off below 20, and 21% above. Our DFT code gives the electrons' response and force constants. A repeat uses VASP. Our own scripts take slopes where runs give only forces or Berry phases, impose symmetry and sum rules, find the modes, and apply Gonze and Lee's formulas."}, "notes": ["Our DFT code calculated the response to a field and the vibrations at Γ by perturbation theory in HSEsol, for the relaxed crystal."], "values": {"electronic_permittivity": 2.28, "static_permittivity": 9.2, "refractive_index": 1.51, "birefringence": 0, "lowest_optical_vibration_at_Γ_in_cm⁻¹": 120, "highest_vibration_at_Γ_without_the_longitudinal_shift_in_cm⁻¹": 120, "highest_vibration_at_Γ_with_the_longitudinal_shift_in_cm⁻¹": 240}, "structure": {"cell": {"a": 5.944}, "sites": [["Cs", "4a", 0, 0, 0], ["F", "4b", 0.5, 0.5, 0.5]], "relaxed_in": "HSEsol", "starting_structure": "a measured one from the Crystallography Open Database"}, "notes_on_the_results": {"notes": ["Electronic permittivity ε∞, with the ions held: 2.28. Well below the gap and above the vibrations, the mean gives a refractive index of 1.510.", "Born charges in e, as means over directions: Cs +1.32, F −1.32.", "Static permittivity, with the ions free and the cell held: 9.16. The ions' part comes from the vibration at 120 cm⁻¹, whose kinetic energy is 87% F and 13% Cs.", "Optical vibrations at Γ, without the longitudinal shift, in cm⁻¹: 120* (×3). Those marked * are infrared-active. With the field that a long polar wave brings, the highest frequency in any direction is 240 cm⁻¹."]}, "run_times": {"this_calculation": ["Our DFT code, HSEsol DFPT Γ-point phonons with their ground state (2 atoms, 6×6×6 k-mesh): 19 s on 16 vCPUs (Intel Xeon).", "Our DFT code, HSEsol single point (2 atoms, 4×4×4 k-mesh): 5 s on 16 vCPUs (Intel Xeon).", "Our DFT code, HSEsol DFPT permittivity and Born charges with their ground state (2 atoms, 4×4×4 k-mesh, 4×4×4 k-mesh for the field's response in a reduced basis, 3×3×3 k-mesh for the exact exchange in that response): 65 s on 16 vCPUs (Intel Xeon).", "Together these used 24 vCPU-minutes."]}}